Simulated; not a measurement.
{"formula": "Ba5Re3O15Br", "space_group": "P6_3cm", "property": "dielectric response", "method": {"name": "r²SCAN perturbation theory, at 0 K", "program": "dft", "known_error": "In our tests against measurements, in r²SCAN, electronic permittivities under 5, in transition metals' compounds, were typically 10% off (4 crystals), and static ones under 20 were 4% off (85, mostly measured at room temperature)."}, "notes": ["The indices and the reflectance, at normal incidence, hold well below the gap and above the vibrations, and the polarisability is by Clausius and Mossotti's relation. A single permittivity is a mean over directions, and the single index and the reflectance follow from the mean electronic permittivity. The principal indices are listed lowest first, and the birefringence is their spread.", "Tensors have x along a and y in the plane of a and b, and a Born tensor is that of the atom at its site's listed position, with a row for each direction of the field. An element's sites are numbered in the structure's order.", "The listed frequencies are harmonic, at Γ and transverse, with each degenerate set given once. Stability away from Γ wasn't calculated.", "The static permittivity is for a cell that keeps its shape, so it leaves out any part from a piezoelectric strain.", "The values leave out spin–orbit coupling.", "The remaining notes are on the crystal's structure and ground state.", "The gap in r²SCAN is typically 20 to 30% too narrow, by our tests."], "caution": "Some of these results are doubtful; see the notes after them.", "values": {"static_permittivity": 11.1, "electronic_permittivity": 3.64, "ionic_permittivity": 7.48, "refractive_index": 1.91, "principal_refractive_indices": [1.868, 1.928, 1.928], "birefringence": 0.06, "reflectance_below_the_gap": 0.098, "electronic_polarisability_Å3_per_formula_unit": 46.0, "static_permittivity_tensor": [[11.6, 0, 0], [0, 11.6, 0], [0, 0, 10.3]], "electronic_permittivity_tensor": [[3.72, 0, 0], [0, 3.72, 0], [0, 0, 3.49]], "born_charges_e": [{"site": "Ba1", "mean": 2.86, "tensor": [[2.88, 0.26, 0], [-0.26, 2.88, 0], [0, 0, 2.8]]}, {"site": "Ba2", "mean": 2.86, "tensor": [[3.01, 0, -0.3], [0, 2.66, 0], [-0.12, 0, 2.9]]}, {"site": "Re", "mean": 4.91, "tensor": [[4.7, 0, -1.09], [0, 6.11, 0], [-1.48, 0, 3.92]]}, {"site": "O1", "mean": -1.37, "tensor": [[-1.33, 0, -0.98], [0, -0.72, 0], [-0.97, 0, -2.05]]}, {"site": "O2", "mean": -1.99, "tensor": [[-3.29, 0.39, 0.18], [0.21, -1.53, -0.27], [0.56, -0.42, -1.16]]}, {"site": "O3", "mean": -1.94, "tensor": [[-2.58, -0.17, -0.99], [-0.2, -1.3, 0.14], [-0.93, 0.18, -1.93]]}, {"site": "Br", "mean": -1.35, "tensor": [[-1.35, 0, 0], [0, -1.35, 0], [0, 0, -1.34]]}], "infrared_active_frequencies_cm-1": [51, 53, 63, 73, 76, 87, 91, 92, 106, 111, 117, 117, 120, 135, 166, 172, 184, 213, 340, 342, 345, 358, 376, 387, 392, 420, 536, 547, 643, 694, 698, 739, 824, 825, 934, 935], "permittivity_that_each_adds": [0.27, 0.05, 0.01, 0.02, 0.12, 0.59, 1.05, 0.78, 0.69, 0.7, 0.22, 0.47, 0.16, 0.09, 0.33, 0.0, 0.03, 0.04, 0.01, 0.03, 0.01, 0.18, 0.72, 0.07, 0.08, 0.06, 0.0, 0.0, 0.04, 0.12, 0.44, 0.02, 0.04, 0.01, 0.01, 0.02], "other_optical_frequencies_cm-1": [41, 60, 64, 65, 68, 68, 71, 72, 73, 77, 86, 93, 96, 97, 103, 115, 115, 119, 129, 134, 139, 143, 149, 150, 155, 173, 179, 181, 195, 208, 210, 212, 338, 342, 353, 353, 355, 363, 382, 387, 396, 415, 424, 436, 541, 542, 649, 653, 656, 687, 704, 707, 709, 774, 834, 838, 933, 936], "highest_polar_longitudinal_frequency_cm-1": 945}, "structure": {"cell": {"a": 11.018, "c": 7.823}, "sites": [["Ba", "4b", "1/3", "2/3", 0], ["Ba", "6c", 0.2672, 0, 0.2403], ["Re", "6c", 0.3923, 0, 0.7947], ["O", "6c", 0.2994, 0, 0.6154], ["O", "12d", 0.1301, 0.5523, 0.2558], ["O", "12d", 0.1311, 0.3903, 0.9348], ["Br", "2a", 0, 0, 0.472]], "relaxed_in": "r²SCAN", "starting_structure": "a measured one from the Crystallography Open Database"}, "ground_state": {"method": "r²SCAN", "program": "dft", "energy_above_hull_meV_per_atom": 0, "magnetic_order": "none"}, "notes_on_the_results": {"notes": ["The k-mesh may be coarse for the vibrations. It wasn't refined further, since a small error in their forces would change the static permittivity by under 4%.", "Of the 7.48 that the ions add to the mean permittivity, 1.05 comes from the vibration at 91 cm⁻¹ (kinetic energy 66% Br and 24% Ba), 0.78 from that at 92 cm⁻¹ (55% Ba, 24% Re and 16% O) and 0.72 from that at 376 cm⁻¹ (85% O and 15% Re). The lowest vibration that adds 0.1 or more is at 51 cm⁻¹ (40% Ba, 27% Re and 25% O), and adds 0.27. The polar vibrations' mean frequency, weighted by what each adds and taken over inverse squares, is 107 cm⁻¹.", "The lowest optical vibration's kinetic energy is 39% Re, 35% Ba and 23% O, and the highest one's 95% O."]}, "run_times": {"this_property": ["r²SCAN DFPT Γ-point phonons, permittivity and Born charges with their ground state (48 atoms, 12 k-points, further k-points of its own for the field's response): 4.2 min on 16 vCPUs (Intel Xeon)."]}}